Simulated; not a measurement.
{"formula": "C6H4Cu2N4S2", "space_group": "P2_1/c", "property": "spin–orbit splittings at the band edges", "method": {"name": "r²SCAN with spin–orbit coupling", "program": "dft", "known_error": "In our tests on 11 semiconductors with no atom heavier than tellurium, r²SCAN's split-off energies were typically 5% under the measured ones (in Carrier and Wei, arXiv:cond-mat/0403409), while its gaps are usually too narrow, and its spin splittings have had only one test against measurement (Sakano et al., arXiv:1205.3005)."}, "notes": ["The bands, and so the gap, were made self-consistent with spin–orbit coupling, with no atom moved.", "The crystal has an inversion, which with time reversal keeps every level twofold, so no band's spins are split.", "Coordinates of k are in the reciprocal axes of the conventional cell.", "The remaining notes are on the crystal's structure and ground state.", "r²SCAN+rVV10 puts Cu's and Ag's filled d levels too high, so such a compound's gap is typically 0.6 to 1.1 eV too narrow, and can close."], "structure": {"cell": {"a": 5.729, "b": 13.639, "c": 6.394, "beta": 113.13}, "sites": [["Cu", "4e", 0.1814, 0.1785, 0.1295], ["C", "4e", 0.2498, 0.5034, 0.8814], ["C", "4e", 0.3729, 0.5753, 0.0383], ["C", "4e", 0.3979, 0.6705, 0.5586], ["N", "4e", 0.1757, 0.6681, 0.4734], ["N", "4e", 0.3751, 0.0725, 0.3419], ["H", "4e", 0.0464, 0.5064, 0.7845], ["H", "4e", 0.2692, 0.6365, 0.0685], ["S", "4e", 0.29, 0.1734, 0.8188]], "relaxed_in": "r²SCAN+rVV10", "starting_structure": "a measured one from the Crystallography Open Database"}, "values": {"r²SCAN_gap_without_the_coupling_eV": 1.05, "r²SCAN_gap_with_the_coupling_eV": 1.04, "valence_top_at": "zone-boundary point k = (0.5, 0, 0)", "conduction_bottom_at": "near k = (0.5, 0, −0.33)", "valence_spin_splitting_meV": 0, "valence_spin_splitting_coefficient_α_eV_Å": 0, "conduction_spin_splitting_meV": 0, "conduction_spin_splitting_coefficient_α_eV_Å": 0}, "ground_state": {"method": "r²SCAN+rVV10", "program": "dft", "energy_above_hull_meV_per_atom": 268, "magnetic_order": "none"}, "notes_on_the_results": {"notes": ["Without the coupling, neither edge is a threefold level that lies clear of the other bands, so no split-off energy is given."]}, "run_times": {"this_property": ["r²SCAN single point (36 atoms, 24 k-points): 18 s on 4 vCPUs (AMD EPYC).", "r²SCAN single point (36 atoms, 96 k-points): 13 s on 16 vCPUs (AMD EPYC).", "r²SCAN single point with band energies, 3 runs (36 atoms, 24 k-points): from 8 s (bands at 14 k-points) to 21 s (bands at 94 k-points) on 16 vCPUs (AMD EPYC), summing to 40 s.", "r²SCAN+SOC single point with band energies (36 atoms, 24 k-points, with a search for the band edges over many further k-points): 26 s on 16 vCPUs (AMD EPYC).", "Together these used 22 vCPU-minutes."]}}